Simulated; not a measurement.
{"material": "amorphous SiO₂/largely crystalline HfO₂ with an oxide layer of 75% Ba and 25% Yb", "family": "dipole layers between amorphous silica and largely crystalline hafnia", "design": {"dopant": "Yb", "codopant": "Ba", "share": 75}, "added_cations_1e14_per_cm2": {"Ba": 5.44, "Yb": 1.81}, "method": "Learned potentials made this structure. NEP89 quenched the two films, and PET-MAD relaxed them, and then, with every mass set to 25 u, melted the middle of the stack at 5000 K, held it at 3200 K for 4.5 ps, cooled it to 1400 K in 9 ps and then to 100 K, and relaxed it. r²SCAN in VASP at 420 eV (PAW, Γ point, dipole correction) then relaxed it for up to 12 steps, towards 0.12 eV/Å. Atoms tagged 0 stayed where the potentials put them, and those tagged 2 moved as one body. A threshold shift is the vacuum step of a blank, which is the same stack with a layer of HfO₂, less this stack's. The learned potential is poor for open 4f shells, so it melted Lu in place of Yb, and only the DFT relaxation tells the two apart. There Yb is trivalent, with its 4f electrons held in the core, so their levels are left out of the gap. Our DFT code has no PAW file of Eu, Gd or Yb with 4f in the core, so VASP calculated these cells. The undoped ones are our DFT code's.", "check_against_measurements": "This method missed its check: for six elements, differences between mean shifts were 0.32 V off, where 0.25 was allowed and predicting no change gives 0.44. That supports a large change's direction, and not its size. The other quantities are unchecked. No measured shift was compared for Ba. No measured shift was compared for Yb.", "limits": "There is no silicon channel, gate metal or fixed charge, and the layer was put at the interface by hand. The potentials have no explicit long-range electrostatics. PET-MAD's energies favour large dipoles more than r²SCAN's do, so it probably exaggerates differences between layers. The slab's free faces can set its gap. The melt's height is fixed by an assumed volume for each oxide, which the added thickness mostly repeats.", "note": "This is one small glass. Its step scatters from glass to glass by 0.6 to 1.2 V, depending on the layer, so only the mean of many is a prediction. A state's shares are of its weight inside VASP's PAW spheres, and another division would give other shares.", "zero_of_the_shifts": "The blank only adds HfO₂ to HfO₂, which should shift nothing, yet its vacuum step lies 0.26 ± 0.05 V from that of the stack with no layer, for an unknown cause. So the zero of these shifts is unsure by about that much, and those from the blank were mostly more negative than the measured ones.", "threshold_shift_of_all_cells_V": {"mean": -1.179, "standard_error": 0.086, "cells": 127, "mean_from_the_stack_with_no_layer": -0.911}, "r2SCAN": {"vacuum_step_hafnia_less_silica_eV": -0.64, "slab_gap_eV": 3.569, "highest_filled_state_shares": {"Si": 0.0, "O": 0.94, "Hf": 0.03, "Ba": 0.02, "Yb": 0.0}, "lowest_empty_state_shares": {"Si": 0.0, "O": 0.15, "Hf": 0.85, "Ba": 0.0, "Yb": 0.0}, "threshold_shift_V": -0.9, "largest_force_left_eV_per_angstrom": 0.282, "dopants": {"Ba": {"effective_coordination_number": 5.51, "oxygen_bond_angstrom": 2.701, "share_of_its_oxygens_on_Si": 0.41, "share_of_its_oxygens_on_Hf": 0.62}, "Yb": {"effective_coordination_number": 5.58, "oxygen_bond_angstrom": 2.227, "share_of_its_oxygens_on_Si": 0.58, "share_of_its_oxygens_on_Hf": 0.75}}, "Si_O_Si_bridges": 43, "oxygens_on_one_Si": 10, "O_O_bonds": 0}, "structure_from_the_learned_potentials": {"cell_angstrom": [10.5, 10.5, 30.0], "elements": "Si O Si O O O O Si Si Si O Si Si O O O O O Si O O O Si Si O O Si O O Si Si O Si O O O O O Si O O Si O O O O O Si Si O O O O Si Si O O O O O O Si Si O O O O Si O Si O O O Hf Hf O Hf Hf O Hf Hf O O O O O O O O O Hf Hf Hf O O O O O O O Hf Hf Hf Hf O O O O Hf O O O Hf O O Hf O O O O O Hf O O O O O Hf O O O O Hf O Hf Hf Hf Hf O O O O O Hf Ba Yb Ba Ba O O Ba O Ba O O Yb O Ba O O O", "tags": "11111001000011011001110101010110000100111000010100101100000111001011101122211121121121111122211112121112121211111212221211212212111211111211122111111111111111111", "positions_angstrom": [[6.27, 6.964, 9.729], [10.425, 0.188, 12.634], [2.615, 2.407, 13.335], [2.403, 3.567, 12.159], [7.089, 0.432, 9.833], [4.228, 0.771, 6.247], [3.615, 0.023, 8.602], [10.25, 6.375, 10.428], [8.544, 1.323, 6.363], [1.654, 8.799, 6.868], [7.317, 7.693, 6.345], [6.32, 3.353, 6.4], [7.67, 5.708, 11.897], [7.427, 4.252, 12.618], [10.498, 6.438, 8.789], [6.291, 6.127, 11.146], [8.757, 5.774, 10.721], [3.289, 8.769, 6.698], [4.272, 9.977, 7.217], [6.72, 8.441, 10.113], [0.312, 2.52, 11.195], [8.529, 6.537, 15.511], [1.027, 1.058, 6.079], [5.598, 3.052, 9.409], [3.034, 5.487, 8.264], [4.444, 2.085, 10.066], [7.544, 6.204, 6.987], [5.883, 6.874, 14.743], [8.376, 9.32, 8.228], [3.754, 0.939, 10.939], [7.152, 2.695, 12.015], [3.107, 3.1, 7.374], [0.102, 6.146, 7.209], [7.594, 2.522, 5.815], [7.888, 10.376, 5.948], [8.566, 1.937, 12.118], [9.104, 5.886, 6.68], [1.35, 9.315, 8.409], [1.292, 3.773, 10.958], [9.694, 0.302, 10.23], [10.442, 7.753, 11.246], [2.081, 4.222, 7.909], [1.308, 1.248, 7.684], [0.946, 4.78, 6.901], [2.177, 1.953, 5.3], [0.638, 5.22, 11.158], [8.712, 1.345, 8.008], [6.407, 9.845, 10.808], [7.343, 9.203, 6.948], [6.665, 4.953, 6.407], [6.834, 3.024, 10.451], [1.139, 9.95, 5.82], [4.793, 10.148, 11.017], [3.89, 5.764, 9.604], [8.544, 0.18, 9.132], [5.803, 9.532, 7.339], [6.145, 2.661, 7.878], [0.892, 7.412, 6.559], [7.179, 6.339, 8.566], [6.096, 1.796, 12.81], [1.645, 3.643, 9.378], [9.91, 1.262, 11.565], [2.012, 0.276, 8.796], [4.918, 3.121, 5.562], [3.243, 6.085, 11.018], [10.025, 1.533, 5.718], [2.197, 0.574, 10.382], [7.398, 7.252, 14.647], [4.951, 4.51, 9.505], [3.613, 2.255, 6.073], [4.762, 7.095, 9.206], [8.018, 6.847, 13.015], [2.097, 9.571, 22.851], [9.103, 7.9, 23.981], [0.364, 5.463, 22.372], [2.284, 7.082, 18.346], [9.133, 2.584, 21.783], [6.073, 10.383, 13.878], [9.112, 4.474, 22.878], [3.778, 2.737, 19.172], [5.693, 7.231, 20.007], [7.353, 6.655, 24.109], [5.152, 7.103, 18.125], [7.206, 0.921, 21.545], [5.601, 1.508, 23.555], [8.706, 4.87, 18.364], [7.01, 5.706, 20.349], [3.818, 3.512, 21.29], [3.119, 5.163, 16.148], [4.328, 8.757, 20.469], [3.844, 0.172, 23.388], [7.345, 0.172, 23.399], [5.6, 7.908, 23.974], [2.349, 9.662, 19.082], [0.274, 5.859, 20.338], [3.292, 1.185, 12.477], [5.651, 2.149, 19.903], [3.855, 9.094, 24.691], [4.453, 9.43, 13.838], [9.103, 1.504, 23.571], [0.811, 0.154, 19.724], [3.707, 5.696, 17.951], [10.468, 4.275, 19.067], [3.864, 5.467, 22.371], [3.873, 6.146, 20.391], [2.102, 1.508, 23.553], [9.184, 7.794, 18.428], [2.092, 7.001, 22.174], [5.605, 2.509, 16.501], [4.075, 0.926, 21.528], [0.621, 8.814, 20.685], [1.314, 0.137, 16.503], [2.056, 2.584, 21.847], [5.614, 4.48, 22.868], [5.892, 0.712, 15.672], [0.342, 0.17, 23.398], [5.594, 7.0, 22.168], [3.853, 6.653, 24.112], [0.385, 3.971, 17.122], [0.349, 9.09, 24.699], [5.582, 10.421, 18.461], [0.311, 0.346, 14.859], [7.343, 9.093, 24.7], [2.022, 1.89, 19.879], [2.112, 4.478, 22.87], [0.354, 6.649, 24.118], [7.358, 3.503, 21.38], [7.368, 5.464, 22.371], [0.385, 3.562, 21.37], [6.18, 3.797, 15.281], [7.066, 8.772, 20.3], [5.602, 9.573, 22.839], [5.654, 10.355, 20.337], [9.416, 10.26, 19.417], [7.28, 3.769, 19.148], [9.157, 8.352, 20.195], [5.601, 2.596, 21.902], [2.099, 7.903, 23.98], [3.576, 2.892, 14.518], [7.277, 2.52, 17.567], [0.331, 1.052, 21.582], [9.106, 6.997, 22.173], [9.097, 9.567, 22.854], [2.437, 7.911, 20.15], [8.696, 3.797, 15.591], [2.181, 3.239, 16.261], [2.642, 8.375, 12.093], [0.217, 7.239, 16.561], [7.573, 8.916, 14.569], [9.147, 1.038, 15.414], [7.933, 10.178, 17.243], [3.688, 2.07, 17.287], [4.646, 5.085, 13.724], [0.145, 8.828, 14.378], [5.2, 4.134, 18.324], [9.256, 8.784, 12.8], [2.483, 4.205, 18.732], [3.768, 9.6, 16.838], [1.253, 2.121, 14.194], [7.231, 9.788, 12.187], [9.156, 2.784, 19.728]]}, "structure_after_r2SCAN": {"cell_angstrom": [10.5, 10.5, 30.0], "elements": "Si O Si O O O O Si Si Si O Si Si O O O O O Si O O O Si Si O O Si O O Si Si O Si O O O O O Si O O Si O O O O O Si Si O O O O Si Si O O O O O O Si Si O O O O Si O Si O O O Hf Hf O Hf Hf O Hf Hf O O O O O O O O O Hf Hf Hf O O O O O O O Hf Hf Hf Hf O O O O Hf O O O Hf O O Hf O O O O O Hf O O O O O Hf O O O O Hf O Hf Hf Hf Hf O O O O O Hf Ba Yb Ba Ba O O Ba O Ba O O Yb O Ba O O O", "tags": "11111001000011011001110101010110000100111000010100101100000111001011101122211121121121111122211112121112121211111212221211212212111211111211122111111111111111111", "positions_angstrom": [[6.259, 6.96, 9.716], [10.468, 0.135, 12.638], [2.694, 2.325, 13.316], [2.39, 3.508, 12.179], [7.086, 0.438, 9.81], [4.228, 0.771, 6.247], [3.615, 0.023, 8.602], [10.26, 6.36, 10.435], [8.544, 1.323, 6.363], [1.654, 8.799, 6.868], [7.317, 7.693, 6.345], [6.32, 3.353, 6.4], [7.67, 5.697, 11.846], [7.491, 4.226, 12.542], [10.498, 6.438, 8.789], [6.276, 6.098, 11.111], [8.756, 5.779, 10.674], [3.289, 8.769, 6.698], [4.272, 9.977, 7.217], [6.732, 8.428, 10.087], [0.349, 2.459, 11.191], [8.413, 6.439, 15.394], [1.027, 1.058, 6.079], [5.598, 3.053, 9.397], [3.034, 5.487, 8.264], [4.455, 2.074, 10.043], [7.544, 6.204, 6.987], [5.772, 6.911, 14.64], [8.376, 9.32, 8.228], [3.792, 0.904, 10.897], [7.186, 2.673, 11.955], [3.107, 3.1, 7.374], [0.102, 6.146, 7.209], [7.594, 2.522, 5.815], [7.888, 10.376, 5.948], [8.591, 1.908, 12.055], [9.104, 5.886, 6.68], [1.35, 9.315, 8.409], [1.294, 3.734, 10.959], [9.715, 0.265, 10.214], [10.454, 7.714, 11.301], [2.081, 4.222, 7.909], [1.308, 1.248, 7.684], [0.946, 4.78, 6.901], [2.177, 1.953, 5.3], [0.616, 5.171, 11.165], [8.712, 1.345, 8.008], [6.442, 9.829, 10.784], [7.343, 9.203, 6.948], [6.665, 4.953, 6.407], [6.854, 3.033, 10.403], [1.139, 9.95, 5.82], [4.828, 10.116, 10.982], [3.881, 5.762, 9.604], [8.544, 0.18, 9.132], [5.803, 9.532, 7.339], [6.145, 2.661, 7.878], [0.892, 7.412, 6.559], [7.179, 6.339, 8.566], [6.114, 1.752, 12.705], [1.652, 3.63, 9.376], [9.942, 1.204, 11.564], [2.012, 0.276, 8.796], [4.918, 3.121, 5.562], [3.217, 6.075, 11.011], [10.025, 1.533, 5.718], [2.214, 0.564, 10.377], [7.305, 7.222, 14.571], [4.934, 4.503, 9.498], [3.613, 2.255, 6.073], [4.748, 7.096, 9.203], [7.966, 6.859, 12.946], [2.104, 9.388, 22.459], [9.11, 7.716, 23.589], [0.371, 5.28, 21.981], [2.34, 7.026, 18.026], [9.153, 2.357, 21.388], [6.105, 10.363, 13.793], [9.119, 4.29, 22.486], [3.79, 2.572, 18.85], [5.738, 7.105, 19.685], [7.361, 6.472, 23.717], [5.195, 6.979, 17.798], [7.198, 0.773, 21.189], [5.608, 1.324, 23.163], [8.78, 4.771, 18.107], [6.965, 5.511, 19.977], [3.817, 3.331, 20.923], [3.128, 5.164, 15.891], [4.347, 8.584, 20.177], [3.851, -0.011, 22.996], [7.352, -0.012, 23.008], [5.607, 7.725, 23.583], [2.481, 9.598, 18.762], [0.365, 5.647, 19.951], [3.339, 1.125, 12.437], [5.649, 1.976, 19.531], [3.862, 8.911, 24.299], [4.465, 9.43, 13.764], [9.111, 1.32, 23.179], [0.823, 0.086, 19.057], [3.731, 5.615, 17.716], [10.527, 4.064, 18.77], [3.871, 5.283, 21.979], [3.916, 5.962, 19.998], [2.11, 1.324, 23.161], [8.978, 7.83, 18.226], [2.099, 6.818, 21.782], [5.538, 2.559, 16.188], [4.061, 0.769, 21.155], [0.638, 8.676, 20.163], [0.605, 0.275, 16.968], [2.031, 2.388, 21.473], [5.621, 4.297, 22.476], [5.906, 0.704, 15.525], [0.35, -0.014, 23.006], [5.601, 6.817, 21.777], [3.86, 6.47, 23.72], [0.348, 3.93, 16.784], [0.356, 8.906, 24.308], [5.684, 10.114, 18.192], [0.252, 0.334, 14.948], [7.35, 8.909, 24.308], [1.979, 1.785, 19.48], [2.12, 4.294, 22.478], [0.361, 6.466, 23.726], [7.377, 3.323, 21.013], [7.376, 5.281, 21.979], [0.374, 3.388, 20.988], [6.178, 3.836, 14.986], [7.032, 8.627, 20.159], [5.609, 9.389, 22.447], [5.648, 10.183, 20.065], [9.32, 10.267, 19.348], [7.344, 3.66, 18.82], [9.122, 8.393, 19.993], [5.615, 2.433, 21.529], [2.106, 7.72, 23.588], [3.692, 2.869, 14.434], [7.259, 2.507, 17.193], [0.364, 0.909, 21.221], [9.113, 6.813, 21.781], [9.104, 9.384, 22.462], [2.447, 7.852, 19.827], [8.664, 3.768, 15.296], [2.208, 3.272, 16.135], [2.633, 8.431, 12.093], [0.031, 6.965, 16.612], [7.549, 8.877, 14.516], [9.018, 0.998, 14.972], [8.019, 10.288, 17.115], [3.66, 1.873, 17.007], [4.585, 5.123, 13.519], [0.165, 8.86, 14.499], [5.154, 3.966, 17.954], [9.263, 8.773, 12.886], [2.474, 4.041, 18.324], [4.006, 9.264, 16.619], [1.402, 1.938, 14.259], [7.304, 9.774, 12.137], [9.144, 2.612, 19.339]]}, "run_times": ["melt and quench of 2 cells with the learned potential PET-MAD, 64 runs (161 atoms): 2,278 to 5,481 s each on 4 vCPUs (AMD EPYC, Intel Xeon).", "r²SCAN relaxation in VASP, 127 runs (161 atoms): 1,347 to 9,140 s each on 16 vCPUs (AMD EPYC, Intel Xeon).", "HSE06 single point in VASP, 4 runs (161 atoms): 1,898 to 2,344 s each on 16 vCPUs (AMD EPYC)."]}